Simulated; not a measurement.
{"formula": "C4H4N2OS", "space_group": "P2_1/c", "property": "spin–orbit splittings at the band edges", "method": {"name": "r²SCAN with spin–orbit coupling", "program": "dft", "known_error": "In our tests on 11 semiconductors with no atom heavier than tellurium, r²SCAN's split-off energies were typically 5% under the measured ones (in Carrier and Wei, arXiv:cond-mat/0403409), while its gaps are usually too narrow, and its spin splittings have had only one test against measurement (Sakano et al., arXiv:1205.3005)."}, "notes": ["The bands, and so the gap, were made self-consistent with spin–orbit coupling, with no atom moved.", "The crystal has an inversion, which with time reversal keeps every level twofold, so no band's spins are split.", "Coordinates of k are in the reciprocal axes of the conventional cell.", "The remaining notes are on the crystal's structure and ground state.", "In a crystal of molecules, the gap in r²SCAN+rVV10 was typically 35 to 45% narrower than by G₀W₀ in our tests."], "caution": "The crystal's structure or ground state is in some doubt; see the notes after the results.", "structure": {"cell": {"a": 4.47, "b": 12.323, "c": 9.186, "beta": 88.85}, "sites": [["C", "4e", 0.0645, 0.1589, 0.467], ["C", "4e", 0.0813, 0.6753, 0.6453], ["C", "4e", 0.2755, 0.7268, 0.7342], ["C", "4e", 0.3007, 0.6587, 0.2263], ["H", "4e", 0.046, 0.5884, 0.6475], ["H", "4e", 0.1644, 0.5267, 0.1039], ["H", "4e", 0.2328, 0.1907, 0.0174], ["H", "4e", 0.4087, 0.6815, 0.8102], ["O", "4e", 0.2175, 0.1089, 0.5546], ["N", "4e", 0.0865, 0.2311, 0.9503], ["N", "4e", 0.1392, 0.6093, 0.1198], ["S", "4e", 0.5027, 0.5808, 0.3381]], "relaxed_in": "r²SCAN+rVV10", "starting_structure": "a measured one from the Crystallography Open Database"}, "values": {"r²SCAN_gap_without_the_coupling_eV": 2.55, "r²SCAN_gap_with_the_coupling_eV": 2.55, "valence_top_at": "zone-boundary point k = (0.5, 0, 0)", "conduction_bottom_at": "zone-boundary point k = (0.5, 0, 0)", "valence_spin_splitting_meV": 0, "valence_spin_splitting_coefficient_α_eV_Å": 0, "conduction_spin_splitting_meV": 0, "conduction_spin_splitting_coefficient_α_eV_Å": 0}, "ground_state": {"method": "r²SCAN+rVV10", "program": "dft", "energy_above_hull_meV_per_atom": 133, "magnetic_order": "none"}, "notes_on_the_results": {"notes": ["Without the coupling, neither edge is a threefold level that lies clear of the other bands, so no split-off energy is given.", "The remaining notes are on the crystal's structure and ground state.", "Its cell's c ends 7% shorter than in the measured structure from which it began. The calculation leaves out thermal and zero-point expansion."]}, "run_times": {"this_property": ["r²SCAN single point (48 atoms, 20 k-points): 24 s on 4 vCPUs (Intel Xeon).", "r²SCAN single point (48 atoms, 72 k-points): 35 s on 16 vCPUs (Intel Xeon).", "r²SCAN single point with band energies, 3 runs (48 atoms, 20 k-points): from 15 s (bands at 17 k-points) to 27 s (bands at 71 k-points) on 16 vCPUs (Intel Xeon), summing to 60 s.", "r²SCAN+SOC single point with band energies (48 atoms, 20 k-points, with a search for the band edges over many further k-points): 35 s on 16 vCPUs (Intel Xeon).", "Together these used 36 vCPU-minutes."]}}